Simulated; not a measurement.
{"formula": "AgCu3Se3", "space_group": "R-3", "property": "Bader charges", "method": {"name": "r²SCAN, with Bader's analysis of the density", "program": "our DFT code", "known_error": "In our tests on over 100 crystals, our DFT code's and VASP's mean charges of an element differed by 0.01 e in the median, and by about 0.3 e at most, in perchlorates, where our DFT code's match a calculation with all the electrons."}, "notes": ["A Bader charge is not an oxidation state: in a salt it's usually smaller, and in an alloy it also counts how the atoms share the space.", "Our own script averages the atoms' charges, and gives any maximum of the density on a bond between two like atoms of a non-metal or metalloid to those atoms.", "Electrons between the atoms, as in an electride, count as an atom's unless the density has a maximum there."], "values": {"mean_charges_e": {"Ag": 0.44, "Cu": 0.43, "Se": -0.58}, "mean_basin_volumes_Å3": {"Ag": 18.7, "Cu": 13.0, "Se": 25.2}}, "structure": {"cell": {"a": 6.693, "c": 20.649}, "sites": [["Ag", "6c", 0, 0, 0.166], ["Cu", "18f", 0.0013, 0.34, 0.6317], ["Se", "18f", 0.0025, 0.3379, 0.0831]], "relaxed_in": "r²SCAN", "starting_structure": "a calculated one from the Alexandria database"}, "ground_state": {"method": "r²SCAN", "program": "our DFT code", "energy_above_hull_meV_per_atom": 36, "magnetic_order": "none"}, "run_times": {"this_property": ["Our DFT code, r²SCAN single point with Bader charges (14 atoms, 432 k-points): 34 s on 16 vCPUs (Intel Xeon)."]}}